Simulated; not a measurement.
{"property": "XPS core-level shifts at a defect", "host": "rutile GeO₂", "formula": "GeO2", "space_group": "P4_2/mnm", "defect": "As on a site of Ge next to a vacancy of Ge", "symbol": "As_Ge–v_Ge(-3)", "charge": -3, "series": ["Core-level shifts of As in rutile GeO₂", "Core-level shifts of the host's atoms around a guest on a site of Ge next to a vacancy of Ge in rutile GeO₂"], "method": "Every value is calculated by DFT, and not measured, in the plane-wave PAW program VASP 6.6.1. The cell has 144 sites, on a lattice from r²SCAN in our DFT code, with one mean-value k-point, a cutoff of 410 eV, a finer grid for the density than usual and the PAW files As_GW, Ge_d_GW and O. The start is the lowest state of this charge in an earlier search of many sites, shapes and spins, in r²SCAN and HSE06. Its relaxation is in the meta-GGA r²SCAN, as a closed shell. That state's bonds, charges and core levels are used to choose at most three atoms, within 5.5 Å of the defect. On that structure, r²SCAN, the screened hybrid HSE06 and the GGA PBEsol give each one's binding energy as the difference of two total energies (ΔSCF), without and with a whole core hole. Its electron leaves the cell, the valence electrons relax, and the atoms and the other core electrons are held. The hole has no spin, and there is no spin–orbit coupling. Such an energy holds a constant of the PAW file, so only its shift is given, from a reference in the same supercell. Our own code aligns each cell with the perfect one by its far atoms' core levels, and takes out the potential of a charged defect's images, as Kumagai and Oba's point charges (Phys. Rev. B 89, 195205) in the crystal's calculated static permittivity. Bader charges are from critic2, with the smooth valence density summed in the whole density's basins, so they can differ from all-electron ones. The warm-ups start from neutral atoms' density, which in a charged cell draws a harmless warning from VASP's mixer (BRMIX).", "definitions": "A positive shift is to a higher binding energy. It's that between two peaks of one sample, with one Fermi level, in the limit of few defects. A defect that moves the Fermi level also moves all the peaks together, which isn't counted. A charged defect's own potential is counted, with no screening by free carriers or by a nearby defect of the other sign. The initial-state part is from the Kohn–Sham core level in the ground state, and the screening part is the rest, which is negative where the electrons screen the hole better than at the reference. The final state is the one that an SCF with a closed shell reached, and there are no satellites, widths or intensities. Few atoms lie beside a dilute defect, so a shift doesn't show that its peak could be seen. A small v is a vacancy.", "lab_check": "This method missed its lab check, whose mark was a mean miss of 25%. On 36 shifts of a host's atom with one or two known bonds changed, r²SCAN's mean miss was 0.63 eV, or 56% of the measured shifts' mean size (59% in HSE06 and 52% in PBEsol). Of the 34 that were measured at 0.3 eV or more, it gave 33 the right sign and 1 almost no shift, but it gave the smaller shift of Si–H in silicon the wrong sign. All are lines of O, C, Si, Ge or As, so no metal's line was checked, and none was measured at a lone defect in a bulk crystal. They are of the same bond at a surface, at an interface or in a film, where its strain, screening and charge differ. Our shift was too large in 13 of the 14 where our defect was charged (mostly O–H), and too small in 15 of the 22 where it was neutral. On 6 shifts between two forms of a guest, mostly in heavily doped or implanted samples, r²SCAN's mean miss was 2.55 eV (89%), with every sign right. Most of that miss is from two shifts in SiO₂ between forms of opposite charge, which it made about 2.5 times too large.", "known_error": "In our tests in r²SCAN, a cell about twice as large moved 35 shifts at 16 charged defects by a mean 0.02 eV (1.5% of their mean size) and at most 0.08, and 12 shifts at 6 neutral ones by a mean 0.04 eV (6%) and at most 0.15, at a deep defect in silicon. A cutoff of 600 eV with harder PAW files for the light elements moved 20 shifts by a mean 0.01 eV (0.7%). Like atoms' core levels in the perfect cells differ by up to 0.04 eV, and mostly by under 0.01, so a shift of under 0.1 eV means little. Searching 61 defects again, with three times the random moves, found a lower state at 7 of their 183 stable charges (4%).", "notes": ["This PAW file for As freezes the shallow 3d shell that holds the hole, which can put its shifts off, above all beside O or F. "], "lines": [{"line": "As 3d", "atom": "As1", "which": "the defect's own As", "neighbours_in_r²SCAN": "6 O at 1.71 to 1.95 Å", "Bader_charge_in_r²SCAN_e": 2.78, "against": "the line of As_Ge(+1) in the same crystal", "shift_eV": {"r²SCAN": -1.79, "HSE06": -1.79, "PBEsol": -1.73}, "agreement_between_methods": "The three methods agree on the sign. They span 0.06 eV, or 3% of their mean size.", "parts_in_r²SCAN_eV": {"initial_state": -1.79, "screening": 0.0}, "alignment_and_images_included_in_r²SCAN_eV": -1.21, "reference_sites_in_r²SCAN": [{"neighbours": "6 O at 1.83 to 1.86 Å", "Bader_charge_e": 2.79}]}, {"line": "O 1s", "atom": "O3", "which": "the O whose bonds the defect changes most, or one of several such, which is on or near a site of its own, 1.7 Å from the nearest part of the defect", "neighbours_in_r²SCAN": "1 As at 1.71 Å and 1 Ge at 1.81 Å", "Bader_charge_in_r²SCAN_e": -1.19, "against": "the line of O in the perfect crystal", "shift_eV": {"r²SCAN": -1.79, "HSE06": -1.82, "PBEsol": -1.74}, "agreement_between_methods": "The three methods agree on the sign. They span 0.08 eV, or 4% of their mean size.", "parts_in_r²SCAN_eV": {"initial_state": -1.92, "screening": 0.13}, "alignment_and_images_included_in_r²SCAN_eV": -0.91, "reference_sites_in_r²SCAN": [{"neighbours": "3 Ge at 1.88 to 1.91 Å", "Bader_charge_e": -1.29}]}, {"line": "O 1s", "atom": "O9", "which": "of the O at and around the defect, the one with the largest initial-state shift, which is on or near a site of its own, 2.0 Å from the nearest part of the defect", "neighbours_in_r²SCAN": "2 Ge at 1.75 to 1.76 Å", "Bader_charge_in_r²SCAN_e": -1.27, "against": "the line of O in the perfect crystal", "shift_eV": {"r²SCAN": -2.64, "HSE06": -2.69, "PBEsol": -2.53}, "agreement_between_methods": "The three methods agree on the sign. They span 0.16 eV, or 6% of their mean size.", "parts_in_r²SCAN_eV": {"initial_state": -2.84, "screening": 0.2}, "alignment_and_images_included_in_r²SCAN_eV": -0.86, "reference_sites_in_r²SCAN": [{"neighbours": "3 Ge at 1.88 to 1.91 Å", "Bader_charge_e": -1.29}]}], "structure_in_r²SCAN": {"shape": "One As lies on a 6-fold site of Ge, with 6 O at 1.71 to 1.95 Å. A 6-fold site of Ge is empty, 2.72 Å from the As.", "largest_force_eV_per_Å": 0.03, "triplet_above_the_closed_shell_at_this_structure_and_k_point_eV": 2.86, "nearest_and_most_shifted_atoms": {"columns": "atom, x, y and z (Å from the defect's middle), Bader charge (e), and initial-state shift (eV; As 3d, Ge 2p and O 1s) from its own site in the perfect crystal, or for one of the defect's own atoms from its reference", "rows": ["As1 0.000 0.000 -1.360 +2.78 -1.79", "O2 0.884 0.883 -0.186 -1.19 -1.92", "O3 -0.883 -0.884 -0.186 -1.19 -1.92", "O4 -1.335 1.335 -1.502 -1.26 -0.55", "O5 1.335 -1.335 -1.502 -1.26 -0.55", "O6 -0.841 -0.840 -2.902 -1.25 -0.50", "O7 0.841 0.841 -2.902 -1.25 -0.50", "O8 0.912 0.912 2.866 -1.27 -2.84", "O9 -0.912 -0.911 2.866 -1.27 -2.84", "O10 1.404 -1.404 1.360 -1.20 -2.40", "O11 -1.404 1.404 1.360 -1.20 -2.40", "Ge12 0.000 0.000 4.062 +2.58 -1.62", "Ge13 0.000 0.000 -4.353 +2.57 -0.47", "Ge14 -2.162 -2.162 -0.083 +2.58 -0.90", "Ge15 2.162 2.162 -0.083 +2.58 -0.89", "Ge16 2.149 2.149 2.801 +2.57 -1.14", "Ge17 -2.149 -2.149 2.801 +2.57 -1.14"]}, "references": {"As_Ge(+1)": "One As lies on a 6-fold site of Ge, with 6 O at 1.83 to 1.86 Å."}, "primitive_cell_Å": ["0.0000 0.0000 2.8701", "4.4116 0.0000 0.0000", "0.0000 4.4116 0.0000"], "supercell_matrix": [[3, 0, 2], [-3, 2, 0], [-3, 0, 2]], "nearest_image_Å": 12.3}, "run_times": ["r²SCAN relaxation in VASP, with core levels and a triplet's single point, 2 runs (143 to 144 atoms): 695 to 1,027 s each on 16 vCPUs (AMD EPYC, Intel Xeon).", "r²SCAN relaxation of the perfect cell in VASP, with core levels (144 atoms): 446 s on 16 vCPUs (AMD EPYC).", "r²SCAN single point in VASP, and its Bader charges in critic2, 3 runs (143 to 144 atoms): 398 to 564 s each on 16 vCPUs (AMD EPYC, Intel Xeon).", "r²SCAN single points without a core hole and with each, in VASP, from a semilocal warm-up, 3 runs (143 to 144 atoms): 425 to 1,359 s each on 16 vCPUs (AMD EPYC, Intel Xeon).", "HSE06 single point without a core hole, in VASP, from a semilocal warm-up, 3 runs (143 to 144 atoms): 1,291 to 1,562 s each on 16 vCPUs (AMD EPYC).", "HSE06 single point with a core hole, in VASP, from a semilocal warm-up, 5 runs (143 to 144 atoms): 1,041 to 1,778 s each on 16 vCPUs (AMD EPYC, Intel Xeon).", "PBEsol single points without a core hole and with each, in VASP, from a semilocal warm-up, 3 runs (143 to 144 atoms): 212 to 564 s each on 16 vCPUs (AMD EPYC).", "PBEsol single point without a core hole, in VASP, from a semilocal warm-up (144 atoms): 263 s on 16 vCPUs (AMD EPYC)."]}